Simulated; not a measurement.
{"formula": "AgAu2Zn3", "space_group": "Cmmm", "property": "Bader charges", "method": {"name": "r²SCAN, with Bader's analysis of the density", "program": "our DFT code", "known_error": "In our tests on over 100 crystals, our DFT code's and VASP's mean charges of an element differed by 0.01 e in the median, and by about 0.3 e at most, in perchlorates, where our DFT code's match a calculation with all the electrons."}, "notes": ["A Bader charge is not an oxidation state: in a salt it's usually smaller, and in an alloy it also counts how the atoms share the space.", "Our own script averages the atoms' charges, and gives any maximum of the density on a bond between two like atoms of a non-metal or metalloid to those atoms.", "Electrons between the atoms, as in an electride, count as an atom's unless the density has a maximum there.", "The values leave out spin–orbit coupling."], "structure": {"cell": {"a": 4.375, "b": 13.149, "c": 3.253}, "sites": [["Ag", "2a", 0, 0, 0], ["Au", "4i", 0, 0.339, 0], ["Zn", "2c", 0.5, 0, 0.5], ["Zn", "4j", 0, 0.1716, 0.5]], "relaxed_in": "r²SCAN", "starting_structure": "a calculated one from the Alexandria database"}, "values": {"mean_charges_e": {"Ag": -0.18, "Au": -0.69, "Zn": 0.52}, "mean_basin_volumes_Å3": {"Ag": 17.3, "Au": 20.3, "Zn": 11.9}}, "ground_state": {"method": "r²SCAN", "program": "our DFT code", "energy_above_hull_meV_per_atom": 11, "magnetic_order": "none"}, "run_times": {"this_property": ["Our DFT code, r²SCAN single point with Bader charges (6 atoms, 972 k-points): 35 s on 4 vCPUs (AMD EPYC)."]}}